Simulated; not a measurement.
{"formula": "MgGeO3", "space_group": "R-3", "property": "point defect", "of": {"defect": "Fe on Mg's site"}, "method": {"name": "HSE06 supercell at one k-point, with the atoms held where r²SCAN left them after a search in PBEsol, and corrected for its size", "program": "VASP 6.6.1, with our DFT code for the band gap and the permittivities, and pydefect 0.10.1 for the correction", "known_error": "Twelve levels of V to Ni in five semiconductors, none an oxide or halide, lay 0.2 eV too near the valence band on average and up to 0.75."}, "notes": ["An electron that might trap itself beside it wasn't sought. Only the nearest neighbours are listed, so longer bonds may be left out.", "The remaining notes are on the crystal's structure and ground state.", "The measured crystal that matches it was made under high pressure, and may be only metastable at normal pressure.", "A real form can lie above another if it is made at high pressure or temperature. DFT can also misrank two forms, as r²SCAN puts rutile above anatase, and hcp Co above bcc.", "The gap in r²SCAN is typically 20 to 30% too narrow, by our tests."], "caution": "Some of these results are doubtful; see the notes after them.", "values": {"host_band_gap_eV": 5.94, "stable_charges": [2, 1, 0], "transition_levels": [{"charges": "+2/+1", "above_valence_band_eV": 0.17, "below_conduction_band_eV": 5.77}, {"charges": "+1/0", "above_valence_band_eV": 3.08, "below_conduction_band_eV": 2.86}]}, "structure": {"cell": {"a": 4.943, "c": 13.749}, "sites": [["Mg", "6c", 0, 0, 0.1415], ["Ge", "6c", 0, 0, 0.3463], ["O", "18f", 0.0175, 0.3759, 0.9227]], "relaxed_in": "r²SCAN", "starting_structure": "a measured one from the Crystallography Open Database"}, "ground_state": {"method": "r²SCAN", "program": "our DFT code", "energy_above_hull_meV_per_atom": 9, "magnetic_order": "none"}, "notes_on_the_results": {"notes": ["Charges from +4 to −4 were calculated, in a supercell of 80 atoms whose images lie 9.9 Å apart. There, at one mean-value k-point, away from Γ, VASP relaxed 48 defect structures with PBEsol, and then, with r²SCAN, the best at each charge that the defect held. A relaxation stops, often at its first step in the second functional, once it is predicted to gain under 4 meV more in the first or 8 meV in the second, and that gain is counted. One that runs out of steps may have up to 50 meV left. The size correction (after Kumagai and Oba) uses a static permittivity of 10.2.", "VASP then ran HSE06 on eight of the defect's structures and on the perfect cell, with the atoms held. Those are the states that were stable in r²SCAN or might become so, with any other spin that lay lowest in PBEsol but that neither of the two could hold, and the hybrid hasn't tested any other charge. The valence-band top is the perfect cell's highest level, moved by r²SCAN's step from its k-point to the true top, and the gap of 5.9 eV is HSE06's by our DFT code.", "As the Fermi level rises through the gap, the defect's charge goes from +2 to +1, then 0. (+2/+1) lies 0.17 eV above the valence-band top and 5.77 eV below the conduction-band bottom. (+1/0) lies 3.08 eV above the valence-band top and 2.86 eV below the conduction-band bottom. No negative state was found to be stable in the gap.", "Counting from the valence-band top, the study from r²SCAN's energies, in the same gap, has (+3/+2) at 0.79 eV; (+2/+1) at 0.92 eV; (+1/0) at 3.48 eV.", "At a charge of 0, with four unpaired electrons and 94% of the atoms' spin on one Fe, it has 6 O at 2.02 to 2.22 Å, where Mg had 6 O at 2.02 to 2.18 Å. At a charge of +1, with five unpaired electrons and 87% of the atoms' spin on one Fe, it has 6 O at 1.95 to 2.16 Å, where Mg had 6 O at 2.02 to 2.18 Å. At a charge of +2, with four unpaired electrons and 89% of the atoms' spin on one Fe, it has 6 O at 1.84 to 2.17 Å, where Mg had 6 O at 2.02 to 2.18 Å.", "In HSE06 some of the charge is in a band at a charge of +4, −2 and −3, so those are left out.", "Where Fe has a partly filled d or f shell, its levels are less sure, since its structures and spins come from semilocal functionals, and a hybrid too can misplace such a shell. That near the valence-band top, and at so high a charge, (+2/+1) may not lie in the gap at all, given the error of the correction for the cell's size.", "In the study in r²SCAN, the last hole at a charge of +2 is bound hardly more deeply, if at all, than one that traps itself in the perfect crystal, which gains 0.81 eV with its self-interaction avoided. So it may belong or pass to the host, and that charge may not be stable. HSE06 often makes so wide a gap too narrow, by a few tenths of an eV or, in the widest, by over 2 eV, so levels may lie further from one edge or both than is given, and one just inside the true gap may be missed.", "The remaining notes are on the crystal's structure and ground state.", "The crystal lies 9 meV per atom above another structure of this formula, a measured one (COD 9000963) in space group C2/c."]}, "run_times": {"this_property": ["Our DFT code, r²SCAN single point (10 atoms, 100 k-points): 6 s on 4 vCPUs (AMD EPYC).", "Our DFT code, HSE06 single point with band energies (10 atoms, 4×4×4 k-mesh, bands at 2 k-points): 13 s on 16 vCPUs (AMD EPYC).", "Our DFT code, r²SCAN single point with band energies (10 atoms, 6×6×6 k-mesh, bands at 4 k-points): 7 s on 4 vCPUs (AMD EPYC).", "Our DFT code, r²SCAN DFPT Γ-point phonons, permittivity and Born charges with their ground state (10 atoms, 100 k-points, further k-points of its own for the field's response): 8 s on 16 vCPUs (AMD EPYC).", "pydefect, finite-size charge corrections, 62 runs: 2 to 4 s each on 4 vCPUs, summing to 2.5 min.", "Its runs, timed or not, include those on the perfect crystal, and the semilocal search for the defect's structures."]}}